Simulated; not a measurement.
{"material": "amorphous Si₀.₆B₀.₄O₀.₇₂N₀.₇₂ on GaN", "family": "amorphous insulators on GaN and silicon carbide", "design": {"channel": "GaN", "host": "Si", "guest": "B", "share": 0.4, "nitrogen": 0.5}, "what": "one cell of amorphous Si₀.₆B₀.₄O₀.₇₂N₀.₇₂", "formula": "B22N40O39Si33", "method": "Quenched from the melt with the learned potential PET-MAD, which also gave the vibrations, and relaxed with its cell in r²SCAN (our DFT code). The gap with vibrations is from one snapshot, so its difference from the gap at rest is noisy. A gap is at Γ. It passes over one filled level for every 20 anions, and up to as many empty ones that are spread over fewer than ten atoms. The optical permittivity is from r²SCAN in VASP.", "check_against_measurements": {"summary": "Barriers for holes were compared with 18 photoemission values from three groups, mostly of simple oxides on GaN. A change of insulator within one group's values was 0.63 eV off, against 1.03 eV for predicting no change, but among the metal oxides alone it was hardly better than predicting no change. Barriers for electrons failed the same check (1.6 eV off, no better than no change), and oxynitrides, the interface's own dipole and the other properties are unchecked.", "properties": {"barrier for holes": {"bar": "missed, with an error in a change of 0.63 eV, where 0.5 was allowed and predicting no change gives 1.03", "least_change_taken_as_resolved": "0.65 eV"}}, "failed": {"barrier for electrons": "an error in a change of 1.63 eV, against a bar of 0.50 and 1.60 for predicting no change"}}, "known_limit": "Against 12 measured cases on GaN and SiC, ten of this method's conduction edges were within about 0.8 eV, as often high as low. MgO's was about 3 eV too low, and that of an oxide of Al and Ti 1.5 eV too high. So a change in the barrier for electrons between insulators was no better than predicting none.", "caveats": ["By our own rule, a cell is partly crystallised if its cations' strongest Bragg peak is over half a perfect crystal's. Glassy ones have 0.15 to 0.4 of it, and some lie between.", "The hybrid's gaps of these glasses can miss those of real films by about 2 eV either way. Silica's is 9.9 eV against a measured 8.9 (Afanas'ev and Stesmans, 2000), and MgO's barriers on GaN are 2.3 eV for holes and 0.1 for electrons, against a measured 1.2 and 2.8 (Supardan and colleagues, 2019)."], "quench_ps": 13.8, "partly_crystallised": false, "density_g_cm3": 2.32, "optical_permittivity_zz": 2.761, "gap_ev": {"r2scan": 4.392, "hse06": 5.326, "dielectric_dependent_pbe0": 7.093, "dielectric_dependent_pbe0_with_vibrations": 6.642}, "cations": {"B": {"anions_around": 2.909, "median_bond_angstrom": 1.41}, "Si": {"anions_around": 4.0, "median_bond_angstrom": 1.703}}, "largest_force_left_ev_angstrom": 0.043, "structure_from_learned_potential": {"lattice_angstrom": [[11.893, 0.0, 0.0], [0.0, 11.893, 0.0], [0.0, 0.0, 11.893]], "sites_fractional": [["B", 0.5834, 0.0689, 0.3818], ["O", 0.1172, 0.5666, 0.3175], ["O", 0.309, 0.817, 0.7633], ["Si", 0.7202, 0.0235, 0.6365], ["N", 0.6715, 0.5666, 0.6578], ["N", 0.2964, 1.0, 0.3605], ["N", 0.3963, 0.9984, 0.6538], ["O", 0.3114, 0.7234, 0.9399], ["B", 0.7102, 0.4864, 0.7225], ["B", 0.129, 0.3341, 0.4287], ["N", 0.4885, 0.0343, 0.4474], ["O", 0.6824, 0.7477, 0.7826], ["O", 0.6384, 0.168, 0.411], ["N", 0.9978, 0.4227, 0.8318], ["B", 0.1861, 0.14, 0.7313], ["N", 0.3092, 0.6053, 0.154], ["O", 0.8566, 0.849, 0.8827], ["B", 0.6754, 0.0377, 0.1959], ["Si", 0.8705, 0.365, 0.8728], ["O", 0.6722, 0.7891, 0.3562], ["N", 0.4873, 0.7101, 0.2601], ["O", 0.3545, 0.3738, 0.2044], ["B", 0.0009, 0.71, 0.7173], ["B", 0.3724, 0.4638, 0.6723], ["Si", 0.1212, 0.6914, 0.2578], ["B", 0.0793, 0.6422, 0.0326], ["Si", 0.6048, 0.6718, 0.3374], ["B", 0.0944, 0.5646, 0.6413], ["N", 0.8579, 0.9006, 0.4336], ["O", 0.4485, 0.1336, 0.9294], ["Si", 0.2848, 0.6097, 0.0064], ["O", 0.4092, 0.5389, 0.5946], ["B", 0.6502, 0.622, 0.5483], ["O", 0.099, 0.7075, 0.1257], ["Si", 0.0468, 0.555, 0.8723], ["N", 0.1539, 0.5671, 0.9761], ["Si", 0.4404, 0.3101, 0.2945], ["O", 0.3388, 0.3607, 0.6349], ["N", 0.5699, 0.6007, 0.4614], ["B", 0.8612, 0.9384, 0.8128], ["Si", 0.3872, 0.0314, 0.9981], ["O", 0.1067, 0.4467, 0.6319], ["Si", 0.5223, 0.0009, 0.5793], ["B", 0.7877, 0.3383, 0.6679], ["Si", 0.9096, 0.0305, 0.4838], ["Si", 0.2874, 0.089, 0.2441], ["O", 0.3713, 0.4942, 0.7834], ["N", 0.0239, 0.3202, 0.4204], ["O", 0.6174, 0.0085, 0.2929], ["N", 0.7646, 0.4028, 0.774], ["O", 0.4773, 0.808, 0.8702], ["Si", 0.8692, 0.6638, 0.0619], ["Si", 0.3453, 0.3054, 0.5099], ["N", 0.383, 0.1771, 0.3109], ["N", 0.6502, 0.9252, 0.5567], ["N", 0.7595, 0.632, 0.9717], ["N", 0.8082, 0.1015, 0.551], ["O", 0.9593, 0.1014, 0.3762], ["N", 0.8757, 0.2247, 0.8587], ["N", 0.6864, 0.5777, 0.2666], ["O", 0.8394, 0.791, 0.1067], ["B", 0.3694, 0.4357, 0.8838], ["Si", 0.4107, 0.2161, 0.8255], ["O", 0.3618, 0.3231, 0.8906], ["O", 0.5222, 0.2605, 0.7542], ["N", 0.9777, 0.6434, 0.9716], ["N", 0.6921, 0.2791, 0.6232], ["Si", 0.3475, 0.6729, 0.2794], ["N", 0.002, 0.7301, 0.336], ["Si", 0.0545, 0.9515, 0.6855], ["Si", 0.9546, 0.8605, 0.3335], ["Si", 0.0199, 0.6041, 0.4129], ["O", 0.012, 0.0099, 0.5692], ["Si", 0.9701, 0.147, 0.8011], ["Si", 0.7266, 0.8372, 0.4713], ["N", 0.2402, 0.7686, 0.2978], ["O", 0.3116, 0.9789, 0.8969], ["B", 0.6233, 0.2352, 0.1872], ["O", 0.7969, 0.3104, 0.4282], ["N", 0.1771, 0.0172, 0.7203], ["N", 0.8891, 0.6872, 0.7251], ["O", 0.2355, 0.3448, 0.4358], ["O", 0.0883, 0.9313, 0.3683], ["N", 0.6012, 0.098, 0.6592], ["N", 0.0821, 0.2137, 0.7337], ["N", 0.5706, 0.331, 0.2258], ["Si", 0.7313, 0.2143, 0.4975], ["N", 0.673, 0.8435, 0.9941], ["B", 0.3807, 0.0915, 0.4173], ["Si", 0.8234, 0.5247, 0.2752], ["B", 0.7451, 0.5114, 0.994], ["Si", 0.7458, 0.7611, 0.9014], ["O", 0.1456, 0.1096, 0.2339], ["Si", 0.908, 0.3783, 0.4689], ["N", 0.0869, 0.6372, 0.5399], ["O", 0.508, 0.5301, 0.1662], ["O", 0.8937, 0.5905, 0.1758], ["B", 0.3497, 0.1116, 0.6324], ["Si", 0.2217, 0.8815, 0.3893], ["N", 0.371, 0.4962, 0.9871], ["B", 0.3662, 0.7795, 0.8564], ["O", 0.7409, 0.9521, 0.1565], ["N", 0.9654, 0.0042, 0.7917], ["N", 0.7297, 0.715, 0.5476], ["B", 0.7497, 0.8643, 0.088], ["O", 0.7703, 0.9677, 0.7488], ["N", 0.9015, 0.516, 0.4034], ["O", 0.7788, 0.407, 0.2207], ["B", 0.6019, 0.2156, 0.6842], ["Si", 0.4475, 0.5206, 0.4641], ["O", 0.6552, 0.4697, 0.0495], ["N", 0.0585, 0.8089, 0.6626], ["B", 0.1171, 0.7603, 0.5684], ["O", 0.1978, 0.8235, 0.5119], ["O", 0.4716, 0.9353, 0.0479], ["Si", 0.6475, 0.4556, 0.1879], ["N", 0.6679, 0.1451, 0.1484], ["O", 0.3566, 0.5819, 0.3819], ["O", 0.9627, 0.9476, 0.2237], ["Si", 0.0273, 0.3584, 0.7034], ["O", 0.3178, 0.069, 0.1109], ["Si", 0.0434, 0.0413, 0.2876], ["Si", 0.3042, 0.9544, 0.7591], ["N", 0.3069, 0.1683, 0.7365], ["Si", 0.3822, 0.4811, 0.1283], ["O", 0.8329, 0.4361, 0.9807], ["B", 0.5048, 0.6531, 0.1536], ["N", 0.0829, 0.6184, 0.7481], ["N", 0.446, 0.3756, 0.4289], ["N", 0.9011, 0.3552, 0.6179], ["O", 0.5146, 0.7021, 0.0543], ["Si", 0.7613, 0.6914, 0.6851], ["N", 0.3446, 0.1626, 0.5239], ["Si", 0.533, 0.8263, 0.9944]]}, "structure_after_r2scan": {"lattice_angstrom": [[12.192, -0.234, -0.007], [-0.234, 11.773, 0.117], [-0.007, 0.117, 11.721]], "sites_fractional": [["B", 0.5819, 0.0648, 0.3793], ["O", 0.1111, 0.5679, 0.3181], ["O", 0.3037, 0.8174, 0.7626], ["Si", 0.7243, 0.0195, 0.6355], ["N", 0.6735, 0.5541, 0.6539], ["N", 0.3009, 0.999, 0.3629], ["N", 0.4017, 0.0035, 0.6635], ["O", 0.3131, 0.7255, 0.9435], ["B", 0.7091, 0.4724, 0.7207], ["B", 0.1289, 0.3357, 0.421], ["N", 0.4898, 0.0358, 0.4519], ["O", 0.6827, 0.7376, 0.7791], ["O", 0.6459, 0.1613, 0.4062], ["N", 0.9948, 0.4212, 0.839], ["B", 0.189, 0.1432, 0.735], ["N", 0.3094, 0.6039, 0.1566], ["O", 0.8558, 0.8422, 0.8821], ["B", 0.6661, 0.038, 0.1904], ["Si", 0.8691, 0.3602, 0.8777], ["O", 0.6733, 0.7926, 0.3524], ["N", 0.4866, 0.7103, 0.2575], ["O", 0.3563, 0.3691, 0.2021], ["B", 0.9954, 0.7091, 0.7181], ["B", 0.3567, 0.4625, 0.6699], ["Si", 0.1226, 0.6955, 0.2598], ["B", 0.0778, 0.6464, 0.036], ["Si", 0.6026, 0.675, 0.3343], ["B", 0.092, 0.5671, 0.6457], ["N", 0.861, 0.9015, 0.4329], ["O", 0.4558, 0.1299, 0.925], ["Si", 0.2778, 0.6095, 0.0088], ["O", 0.4111, 0.5378, 0.5996], ["B", 0.6493, 0.6179, 0.5464], ["O", 0.105, 0.7148, 0.1257], ["Si", 0.0422, 0.5562, 0.8782], ["N", 0.1476, 0.57, 0.9804], ["Si", 0.4416, 0.3118, 0.2947], ["O", 0.3171, 0.363, 0.6257], ["N", 0.5667, 0.6026, 0.4608], ["B", 0.8648, 0.9343, 0.8127], ["Si", 0.3921, 0.0287, 0.9983], ["O", 0.1081, 0.45, 0.6395], ["Si", 0.5254, 0.999, 0.585], ["B", 0.7937, 0.3334, 0.6674], ["Si", 0.9143, 0.0341, 0.4829], ["Si", 0.2946, 0.0885, 0.2446], ["O", 0.3444, 0.4905, 0.7817], ["N", 0.0258, 0.3389, 0.4191], ["O", 0.6064, 0.0042, 0.2873], ["N", 0.7676, 0.3939, 0.7749], ["O", 0.4744, 0.8114, 0.8621], ["Si", 0.8684, 0.6708, 0.0622], ["Si", 0.338, 0.3031, 0.5045], ["N", 0.3894, 0.1763, 0.3117], ["N", 0.6508, 0.9232, 0.5545], ["N", 0.7622, 0.63, 0.973], ["N", 0.8124, 0.0998, 0.5477], ["O", 0.9724, 0.1061, 0.3754], ["N", 0.88, 0.2193, 0.862], ["N", 0.6823, 0.581, 0.2658], ["O", 0.834, 0.798, 0.1032], ["B", 0.363, 0.4351, 0.8839], ["Si", 0.4186, 0.2166, 0.8226], ["O", 0.3872, 0.325, 0.8934], ["O", 0.5241, 0.2575, 0.7402], ["N", 0.9772, 0.6458, 0.9768], ["N", 0.6987, 0.2768, 0.6179], ["Si", 0.3477, 0.6759, 0.2805], ["N", 0.0063, 0.7338, 0.3368], ["Si", 0.0552, 0.9534, 0.6876], ["Si", 0.9583, 0.8628, 0.3352], ["Si", 0.0175, 0.6054, 0.4141], ["O", 0.0132, 0.0157, 0.5713], ["Si", 0.9739, 0.1451, 0.8069], ["Si", 0.7275, 0.8378, 0.4698], ["N", 0.2424, 0.7698, 0.3003], ["O", 0.3099, 0.9763, 0.902], ["B", 0.6168, 0.237, 0.1862], ["O", 0.8059, 0.307, 0.4239], ["N", 0.1782, 0.019, 0.722], ["N", 0.8863, 0.6815, 0.7245], ["O", 0.2329, 0.3263, 0.42], ["O", 0.0939, 0.9333, 0.3703], ["N", 0.6111, 0.0926, 0.6636], ["N", 0.0863, 0.2154, 0.7415], ["N", 0.5692, 0.3323, 0.2284], ["Si", 0.7369, 0.21, 0.493], ["N", 0.6718, 0.8439, 0.9869], ["B", 0.385, 0.0911, 0.4204], ["Si", 0.8172, 0.5309, 0.2791], ["B", 0.745, 0.5077, 0.9948], ["Si", 0.7425, 0.7568, 0.8999], ["O", 0.1571, 0.1121, 0.2325], ["Si", 0.9102, 0.3814, 0.4704], ["N", 0.0838, 0.6394, 0.542], ["O", 0.5052, 0.5307, 0.1624], ["O", 0.8892, 0.6011, 0.1813], ["B", 0.3539, 0.1133, 0.6359], ["Si", 0.223, 0.8816, 0.3924], ["N", 0.3572, 0.4954, 0.9867], ["B", 0.3642, 0.781, 0.8543], ["O", 0.7342, 0.9571, 0.1512], ["N", 0.9687, 0.0014, 0.7958], ["N", 0.7297, 0.7119, 0.5451], ["B", 0.7457, 0.8688, 0.083], ["O", 0.7778, 0.9634, 0.7466], ["N", 0.8965, 0.5204, 0.4067], ["O", 0.7731, 0.4127, 0.2227], ["B", 0.6083, 0.212, 0.6809], ["Si", 0.445, 0.5233, 0.4662], ["O", 0.6528, 0.4659, 0.0477], ["N", 0.0533, 0.8108, 0.6623], ["B", 0.1141, 0.7626, 0.5712], ["O", 0.1987, 0.8264, 0.5185], ["O", 0.4753, 0.9333, 0.045], ["Si", 0.6455, 0.4575, 0.1881], ["N", 0.6554, 0.1474, 0.1438], ["O", 0.3536, 0.5869, 0.3887], ["O", 0.9703, 0.9523, 0.2233], ["Si", 0.0279, 0.3583, 0.7098], ["O", 0.3263, 0.0661, 0.1116], ["Si", 0.0534, 0.0451, 0.2881], ["Si", 0.3021, 0.9564, 0.7622], ["N", 0.3093, 0.1703, 0.7391], ["Si", 0.38, 0.482, 0.128], ["O", 0.8278, 0.4317, 0.9837], ["B", 0.5025, 0.6543, 0.1505], ["N", 0.076, 0.6215, 0.7514], ["N", 0.4401, 0.379, 0.4282], ["N", 0.9059, 0.3516, 0.6205], ["O", 0.5132, 0.7022, 0.0481], ["Si", 0.762, 0.6828, 0.6832], ["N", 0.3468, 0.1608, 0.5248], ["Si", 0.5339, 0.8279, 0.9865]]}, "run_times": ["r²SCAN and HSE06 on the channel's crystal in our DFT code (4 atoms): 11 s on 16 vCPUs (Intel Xeon).", "melt, quench and vibrations of the glass with PET-MAD, 6 runs (134 atoms): 2,565 to 3,136 s each on 4 vCPUs (AMD EPYC).", "r²SCAN relaxation of the glass in our DFT code, 6 runs (134 atoms): 119 to 272 s each on 16 vCPUs (AMD EPYC).", "levels of the glass in our DFT code, once with HSE06 and twice with dielectric-dependent PBE0, 6 runs (134 atoms): 158 to 208 s each on 16 vCPUs (AMD EPYC).", "melt and quench of the insulator on the channel with PET-MAD, 10 runs (314 atoms): 810 to 2,029 s each on 16 vCPUs (AMD EPYC, Intel Xeon).", "r²SCAN relaxation of the stack in our DFT code, 10 runs (404 atoms): 629 to 1,217 s each on 16 vCPUs (Intel Xeon)."]}